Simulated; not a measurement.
{"formula": "AgCuCdGeSe4", "space_group": "I-4", "property": "infrared spectrum", "method": {"name": "r²SCAN+rVV10, from the harmonic vibrations at Γ and the Born charges, with the response to a field in r²SCAN", "program": "dft", "known_error": "In our tests of r²SCAN on 200 measured infrared and Raman lines of 41 crystals, half of the frequencies were within 1.6% and nine in ten within 7%, soft ones worst, but no intensity was compared with a measurement."}, "notes": ["By symmetry, the optical modes are 3A, seen in Raman spectra alone; and 6B + 6E, seen in both Raman and infrared spectra.", "The lines are at their harmonic, transverse frequencies. Stability away from Γ wasn't calculated. Only some are described one by one, mostly the strongest. Intensities are areas, averaged over directions and for a mole of the formula as it's written. A relative one has the largest as 100. Brackets give the direction of the field that is absorbed. Only the main shares of the kinetic energy are given. A line with no motion named may still stretch bonds.", "The remaining notes are on the crystal's structure and ground state.", "r²SCAN+rVV10 puts Cu's and Ag's filled d levels too high, so such a compound's gap is typically 0.6 to 1.1 eV too narrow, and can close."], "values": {"infrared_active_lines": 12, "strongest_line_cm-1": null}, "structure": {"cell": {"a": 5.861, "c": 11.313}, "sites": [["Ag", "2a", 0, 0, 0], ["Cu", "2b", 0, 0, 0.5], ["Cd", "2c", 0, 0.5, 0.25], ["Ge", "2d", 0, 0.5, 0.75], ["Se", "8g", 0.2133, 0.2544, 0.6222]], "relaxed_in": "r²SCAN+rVV10", "starting_structure": "a calculated one from the Open Quantum Materials Database"}, "ground_state": {"method": "r²SCAN+rVV10", "program": "dft", "energy_above_hull_meV_per_atom": 13, "magnetic_order": "none"}, "notes_on_the_results": {"notes": ["In r²SCAN+rVV10 the least direct gap is only 0.13 eV, which is too small for us to rely on the response to a field. The response to a field didn't converge with the k-points. The DFT code puts the error of ε∞ at 11. So the spectrum's numbers are only as calculated, and none but the number of lines counts as a value.", "Of the other modes, the infrared spectrum allows those at 43, 65 and 208 cm⁻¹, and forbids those at 163, 174 and 196 cm⁻¹.", "The Born charges, as means over directions and each element's atoms, are 1.22 for Ag, 1.04 for Cu, 2.45 for Cd, 2.69 for Ge and −1.85 for Se.", "The highest longitudinal wave lies at 274 cm⁻¹."]}, "run_times": {"this_property": ["r²SCAN+rVV10 finite-difference Γ-point phonons with their ground state (8 atoms, 200 k-points): 3.6 min on 16 vCPUs (AMD EPYC).", "r²SCAN DFPT permittivity and Born charges with their ground state (8 atoms, 200 k-points, 800-point k-mesh for the field's response in a reduced basis): 4.8 min on 16 vCPUs (AMD EPYC).", "r²SCAN DFPT permittivity and Born charges with their ground state (8 atoms, 800 k-points, 2,560-point k-mesh for the field's response in a reduced basis): 19 min on 32 vCPUs (AMD EPYC).", "Together these used 12 vCPU-hours."]}}